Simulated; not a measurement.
{"formula": "MnF3", "space_group": "P-1", "property": "orbital make-up of the electronic states", "method": {"name": "r²SCAN+U (U = 1.7 eV on Mn), with Löwdin's projections of the states", "program": "our DFT code", "known_error": "In our tests on eleven compounds of Cr to Ni, VASP's U, which acts on other orbitals than our DFT code's, gave the d states 1 to 9 points more of the valence edge, in one made the lowest empty state another band's, and moved the d states' centre up by up to 0.4 eV and the anion's p down by up to 0.6 in the five where those were compared, while another choice of orbitals often changes a share by 10 to 60% of itself."}, "notes": ["Our DFT code projects the states on free atoms' orbitals, made orthogonal by Löwdin's method, and our own script averages over energy, so counts and shares are approximate.", "A shell's centre is the mean energy of the middle 80% of its filled states, over all its element's atoms, and its marks are the means around their 10% and 90% points. Its count includes its share of the bonds, so a formally empty shell has one too.", "What a shell has below the lowest energy that is counted, as in the 2s bands of N, O and F, is left out, so its count can be short.", "Energies are from the valence-band top, and states are counted down to −12 eV. A shell may have gaps between its marks, so its centre is a mean and needn't be a level. Weight in a distant band can pull a mark far out, and the centre too.", "The U lowers the filled states of the shell that it acts on and raises the empty ones, so these figures depend on its size.", "The shares of the highest filled and the lowest empty state are means over any states that are degenerate with them. Those within 0.3 eV can differ, since a flatter band nearby can outweigh that state.", "The rest of the states lies in shells that aren't named, such as most elements' outer s, or in no orbital, as between the atoms. Most metals' empty p shells aren't projected on, so their neighbours' counts and shares take in part of that weight.", "The remaining notes are on the crystal's structure and ground state.", "In our tests on five chlorides and bromides, the gap in r²SCAN with a U was up to 1.5 eV too narrow. We have tested no fluoride, whose gap may be several eV too narrow.", "r²SCAN+U can choose the wrong magnetic order, or give one to a crystal that really has none.", "With a U, an order of the d orbitals can distort a crystal far more than it really does."], "caution": "The crystal's structure or ground state is in some doubt; see the notes after the results.", "values": {"filled_shells": {"Mn 3d": {"electrons_per_atom": 4.7, "centre_eV": -3.89, "lower_mark_eV": -6.4, "upper_mark_eV": -1.2}, "F 2p": {"electrons_per_atom": 5.6, "centre_eV": -4.08, "lower_mark_eV": -6.2, "upper_mark_eV": -2.4}}, "shares_within_0.3_eV_of_the_valence_band_top_percent": {"Mn 3d": 57, "F 2p": 39, "the rest": 4}, "shares_within_0.3_eV_of_the_conduction_band_bottom_percent": {"Mn 3d": 69, "F 2p": 24, "the rest": 7}, "shares_of_the_highest_filled_state_percent": {"Mn 3d": 54, "F 2p": 41, "the rest": 4}, "shares_of_the_lowest_empty_state_percent": {"Mn 3d": 71, "F 2p": 21, "the rest": 7}, "other_spins_edge_below_the_valence_band_top_eV": 2.6, "other_spins_edge_above_the_conduction_band_bottom_eV": 2.76, "top_and_bottom_have_opposite_spins": false}, "structure": {"cell": {"a": 5.145, "b": 5.341, "c": 7.57, "alpha": 89.69, "beta": 87.96, "gamma": 89.31}, "sites": [["Mn", "1a", 0, 0, 0], ["Mn", "1b", 0, 0, 0.5], ["Mn", "1e", 0.5, 0.5, 0], ["Mn", "1h", 0.5, 0.5, 0.5], ["F", "2i", 0.0953, 0.0168, 0.2665], ["F", "2i", 0.1845, 0.2884, 0.9551], ["F", "2i", 0.2059, 0.3135, 0.5476], ["F", "2i", 0.3017, 0.807, 0.9495], ["F", "2i", 0.309, 0.7956, 0.5465], ["F", "2i", 0.4047, 0.5213, 0.2332]], "relaxed_in": "r²SCAN+U (U = 1.7 eV on Mn)", "starting_structure": "a calculated one from the Materials Project"}, "ground_state": {"method": "r²SCAN+U", "program": "our DFT code", "energy_above_hull_meV_per_atom": 0, "magnetic_order": "ferromagnetic"}, "notes_on_the_results": {"notes": ["The remaining notes are on the crystal's structure and ground state.", "The crystal's relaxation moved far from the starting structure.", "The crystal's relaxation began in space group P2_1/m with 16 atoms in the primitive cell, and didn't keep that symmetry.", "The gap depends on the magnetic order: on the k-points of the final runs in r²SCAN+U, an order with opposed spins at +13.8 meV per Mn has a gap about 1.0 eV wider than the given order's.", "The electrons with a U may settle in several states, and this is the lowest that a search found in this cell."]}, "run_times": {"this_property": ["Our DFT code, r²SCAN+U single point with density of states (16 atoms, 144 k-points, 968-point k-mesh for the density of states, spin-polarised): 1.7 min on 16 vCPUs (AMD EPYC)."]}}